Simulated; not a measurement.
{"formula": "BaBiO(BO3)", "space_group": "Pnma", "property": "electric field gradients and quadrupole couplings", "method": {"name": "r²SCAN", "program": "dft", "known_error": "In our tests on 74 crystals, 83 quadrupole couplings of various elements lay typically 10% from the measured ones, and within 25% four times in five, though small ones can be far off."}, "notes": ["The gradients are for atoms at rest. Vzz is the tensor's principal value of largest size. A coupling is the size of eQVzz/h, for the isotope's tabulated quadrupole moment Q (Stone, IAEA, INDC(NDS)-0833, 2021, and for Bi arXiv:2503.19488). A site's number counts its element's sites in the structure's order. The gradients are calculated with harder PAW data than usual, which can change the gradients at elements other than Bi by about a tenth.", "Spin–orbit coupling is left out, which can move the gradients at and beside Bi. In our tests it moved some heavy elements' by next to nothing, and Bi's in Bi₂Se₃ by over half.", "The remaining notes are on the crystal's structure and ground state.", "With spin–orbit coupling a gap in r²SCAN is usually too narrow, so it needn't be nearer the real one than the gap without."], "structure": {"cell": {"a": 8.65, "b": 5.149, "c": 9.712}, "sites": [["Ba", "4c", 0.0067, 0.25, 0.1841], ["Bi", "4c", 0.1939, 0.25, 0.5621], ["B", "4c", 0.2985, 0.25, 0.9428], ["O", "4c", 0.3109, 0.25, 0.0853], ["O", "4c", 0.4243, 0.25, 0.584], ["O", "8d", 0.2068, 0.5141, 0.377]], "relaxed_in": "r²SCAN", "starting_structure": "a calculated one from the Materials Project"}, "values": {"sites": {"Ba": {"Vzz_1e21_V_per_m2": -4.77, "asymmetry": 0.37, "isotope": "137Ba", "quadrupole_coupling_size_MHz": 27.2, "highest_NQR_line_MHz": 13.9}, "Bi": {"Vzz_1e21_V_per_m2": -97.2, "asymmetry": 0.29, "Vzz_axis": "at 19° to its shortest bond (to O)", "isotope": "209Bi", "quadrupole_coupling_size_MHz": 992, "highest_NQR_line_MHz": 164}, "B": {"Vzz_1e21_V_per_m2": 3.09, "asymmetry": 0.12, "isotope": "11B", "quadrupole_coupling_size_MHz": 3.03, "highest_NQR_line_MHz": 1.52}, "O1": {"Vzz_1e21_V_per_m2": 3.05, "asymmetry": 0.16, "isotope": "17O", "quadrupole_coupling_size_MHz": 1.89, "highest_NQR_line_MHz": 0.563}, "O2": {"Vzz_1e21_V_per_m2": 9.64, "asymmetry": 0.11, "isotope": "17O", "quadrupole_coupling_size_MHz": 5.97, "highest_NQR_line_MHz": 1.79}, "O3": {"Vzz_1e21_V_per_m2": 3.88, "asymmetry": 0.27, "isotope": "17O", "quadrupole_coupling_size_MHz": 2.4, "highest_NQR_line_MHz": 0.711}}}, "ground_state": {"method": "r²SCAN", "program": "dft", "energy_above_hull_meV_per_atom": 0, "magnetic_order": "none"}, "notes_on_the_results": {"notes": ["By Löwdin's projections, Bi's p orbital along the axis of Vzz holds 0.73 electrons, and the two across it 0.51 each on average. These counts move charge from anions to cations, so they compare only between sites with like neighbours, and to about 0.03 electron. They can explain a change of tens of percent in a gradient, but no smaller one.", "The remaining notes are on the crystal's structure and ground state.", "Without spin–orbit coupling, a wide gap in r²SCAN of an oxide of Bi is typically within about 10% of the measured edge of absorption."]}, "run_times": {"this_property": ["r²SCAN single point with electric field gradients (28 atoms, 90 k-points, 800 eV cutoff): 30 s on 16 vCPUs (Intel Xeon).", "r²SCAN single point (28 atoms, 90 k-points): 18 s on 16 vCPUs (Intel Xeon).", "Together these used 13 vCPU-minutes."]}}